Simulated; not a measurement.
{"material": "amorphous Ga₀.₆Zr₀.₄O₁.₄₆N₀.₁₆ on monolayer WSe₂", "family": "amorphous insulators on monolayer channels", "design": {"channel": "WSe2", "host": "Ga", "guest": "Zr", "share": 0.4, "nitrogen": 0.1}, "what": "one periodic stack of amorphous Ga₀.₆Zr₀.₄O₁.₄₆N₀.₁₆ and monolayer WSe₂, with two interfaces", "formula": "Ga30W12Zr20H8N8O77Se24", "method": "A stack is periodic, with one perfect trigonal prismatic sheet of 12 formula units between the two faces of a film of the insulator. The film was melted and quenched alone by the learned potential PET-MAD, with every mass set to 25 u, and four hydrogens on each face, which extra anions balance (two H₂O in an oxide). Restraints kept it within 21 Å, the anions apart, and each hydrogen on an anion near its face. That potential, with D3's dispersion, laid the sheet on the film and set the stack's height. Then r²SCAN+rVV10 relaxed its atoms for up to about eight steps at Γ, and r²SCAN at one other k-point lined up the sheet and the film's middle by the potentials at their atoms. The insulator's edges are medians over 6 cells of the glass alone, which PET-MAD quenched and r²SCAN relaxed. They are from PBE0 with 1/ε∞ of exact exchange, in one snapshot of PET-MAD's zero-point and 300 K vibrations. The sheet is cut from the 2H crystal, as r²SCAN+rVV10 relaxes that. Its edges are the free sheet's in HSE06, each moved as spin–orbit coupling moves r²SCAN's. The code is our DFT code, but for the crystal, the spin–orbit shifts and the glass's ε∞, which are VASP's.", "check_against_measurements": {"summary": "This method failed its check, against 20 barriers for holes by photoemission on MoS₂ and WS₂ of one or more layers. A change of insulator was 1.31 eV off (root mean square), where 0.5 was allowed and predicting no change gives 1.28. The values were 1.0 eV off, and the worst, one each of TiO₂ and ZnO, 2.5 eV. Three changes of channel on silica were 0.95 eV off, against 0.57. Six conduction edges by internal photoemission were from 0.4 eV too low to 1.4 eV too high. These figures are from before hydrogen was tethered to the anions in the melt. The channel's gap, which the barrier for electrons subtracts, is unchecked, as are the density, the permittivity and the bonds.", "properties": {}}, "caveats": ["The barriers rest on the dipoles of the film's faces, which the potential and the assumed amount of hydrogen set, and the standard errors leave that out. The potential feels no long-range field, and nothing keeps a film unpolarised. So a stack's barriers are for the film's middle, between faces whose own can differ by 2 eV. An insulator that is grown on a sheet may meet it quite differently, and its screening of the sheet's gap isn't included.", "A stack has a gap if r²SCAN gives it over 0.3 eV at its one k-point. The others are averaged in, and the mean is unsound if they are the majority.", "By our own rule, a cell is partly crystallised if its cations' strongest Bragg peak is over half a perfect crystal's. Glassy ones have 0.15 to 0.4 of it, and some lie between.", "The hybrid's gaps of these glasses can miss those of real films by about 2 eV either way. Silica's is 9.9 eV against a measured 8.9 (Afanas'ev and Stesmans, 2000).", "The quick quench leaves defects in some films, such as molecules of water, or silicon with under four anions."], "this_stack": {"electron_barrier_ev": 0.502, "hole_barrier_ev": 2.613, "r2scan_gap_at_one_k_point_ev": 2.275}, "mean_of_all_stacks": {"electron_barrier_ev": 0.635, "hole_barrier_ev": 2.481, "percent_with_a_gap": 100.0}, "partly_crystallised": false, "strongest_bragg_peak_of_the_cations": 0.241, "closest_pair_across_without_hydrogen": {"atoms": "Se–O", "angstrom": 2.99}, "hydrogens_on_no_anion": 0, "oxygens_with_two_or_more_hydrogens": 0, "quench_ps": 15.0, "structure_from_learned_potential": {"lattice_angstrom": [[11.424, 0.0, 0.0], [-5.712, 9.894, 0.0], [0.0, 0.0, 25.561]], "sites_fractional": [["W", 0.1865, 0.6668, 0.0767], ["Se", 0.8517, 0.3336, 0.0113], ["Se", 0.8503, 0.3332, 0.1417], ["W", 0.3522, 0.0009, 0.0756], ["Se", 0.0196, 0.6658, 0.0128], ["Se", 0.0192, 0.6677, 0.1413], ["W", 0.1852, 0.1672, 0.0763], ["Se", 0.8528, 0.8341, 0.0109], ["Se", 0.8511, 0.8331, 0.141], ["W", 0.3513, 0.5003, 0.0763], ["Se", 0.0183, 0.1673, 0.0113], ["Se", 0.0178, 0.1662, 0.1414], ["W", 0.5186, 0.834, 0.0754], ["Se", 0.1843, 0.4996, 0.0112], ["Se", 0.1849, 0.4998, 0.1419], ["W", 0.5173, 0.3327, 0.0757], ["Se", 0.1846, 0.0003, 0.0109], ["Se", 0.1856, 0.0005, 0.1412], ["W", 0.6845, 0.6679, 0.0754], ["Se", 0.3515, 0.3342, 0.0113], ["Se", 0.352, 0.3336, 0.1413], ["W", 0.8509, 0.0, 0.0761], ["Se", 0.5174, 0.6664, 0.0104], ["Se", 0.5184, 0.6678, 0.1408], ["W", 0.6844, 0.1666, 0.0761], ["Se", 0.3511, 0.8332, 0.0105], ["Se", 0.3533, 0.8354, 0.1402], ["W", 0.8517, 0.4995, 0.0765], ["Se", 0.5187, 0.1672, 0.0105], ["Se", 0.5177, 0.167, 0.1412], ["W", 0.0188, 0.8339, 0.0764], ["Se", 0.6861, 0.5004, 0.0109], ["Se", 0.6823, 0.5001, 0.1397], ["W", 0.0178, 0.3334, 0.0766], ["Se", 0.6856, 0.0008, 0.0105], ["Se", 0.684, 0.9999, 0.1413], ["O", 0.035, 0.7993, 0.6757], ["O", 0.5676, 0.2738, 0.6612], ["Ga", 0.657, 0.8718, 0.7601], ["Ga", 0.1651, 0.7598, 0.6498], ["O", 0.5688, 0.4802, 0.717], ["Ga", 0.5249, 0.404, 0.4083], ["O", 0.7598, 0.9573, 0.5763], ["N", 0.8485, 0.2697, 0.6694], ["O", 0.2973, 0.9568, 0.6574], ["O", 0.3848, 0.332, 0.7856], ["Zr", 0.23, 0.2184, 0.5004], ["Ga", 0.2706, 0.3279, 0.7281], ["Ga", 0.9202, 0.4412, 0.7031], ["O", 0.9971, 0.2285, 0.5789], ["Ga", 0.6984, 0.4337, 0.3028], ["Zr", 0.8614, 0.7298, 0.7278], ["O", 0.1848, 0.5929, 0.8195], ["O", 0.051, 0.0306, 0.6451], ["O", 0.9626, 0.7093, 0.9099], ["O", 0.6073, 0.1331, 0.7382], ["O", 0.3173, 0.6535, 0.5043], ["O", 0.7703, 0.0809, 0.364], ["O", 0.2843, 0.8299, 0.3714], ["O", 0.4178, 0.2843, 0.4609], ["O", 0.0284, 0.8051, 0.3772], ["Ga", 0.1758, 0.682, 0.5262], ["O", 0.5402, 0.3415, 0.2655], ["Ga", 0.6064, 0.5604, 0.6512], ["O", 0.4697, 0.7322, 0.3297], ["N", 0.5439, 0.4493, 0.5899], ["Zr", 0.1735, 0.0168, 0.7072], ["O", 0.8837, 0.7952, 0.459], ["Zr", 0.9807, 0.0639, 0.8015], ["Ga", 0.9042, 0.0751, 0.5363], ["Ga", 0.8783, 0.7515, 0.8593], ["O", 0.3189, 0.5122, 0.7426], ["O", 0.9931, 0.9192, 0.7515], ["Zr", 0.977, 0.4461, 0.3581], ["Ga", 0.3834, 0.0088, 0.3555], ["O", 0.3256, 0.5193, 0.4014], ["O", 0.0985, 0.2856, 0.8313], ["O", 0.7855, 0.3555, 0.5822], ["O", 0.0656, 0.6189, 0.3101], ["Zr", 0.9286, 0.1389, 0.4081], ["O", 0.5592, 0.8314, 0.4403], ["O", 0.9166, 0.9241, 0.8562], ["O", 0.0289, 0.8695, 0.2743], ["O", 0.2412, 0.0414, 0.4845], ["O", 0.7953, 0.6177, 0.327], ["O", 0.2575, 0.2468, 0.5802], ["O", 0.8618, 0.3076, 0.4201], ["O", 0.8059, 0.346, 0.3153], ["Zr", 0.9964, 0.403, 0.5935], ["Ga", 0.684, 0.2173, 0.6366], ["O", 0.631, 0.371, 0.7955], ["Ga", 0.2844, 0.3458, 0.8443], ["O", 0.9317, 0.45, 0.8696], ["Ga", 0.1215, 0.7333, 0.4102], ["Ga", 0.0504, 0.8854, 0.5003], ["O", 0.4497, 0.5839, 0.6436], ["O", 0.6462, 0.2903, 0.4956], ["Ga", 0.0832, 0.9608, 0.3362], ["Ga", 0.7205, 0.6628, 0.4869], ["O", 0.2811, 0.2279, 0.8914], ["Ga", 0.051, 0.4194, 0.8211], ["O", 0.5044, 0.7861, 0.5846], ["Zr", 0.4547, 0.9489, 0.7076], ["O", 0.0617, 0.5523, 0.6557], ["O", 0.7167, 0.5834, 0.8516], ["Ga", 0.6611, 0.4062, 0.5546], ["O", 0.4972, 0.0839, 0.4138], ["Ga", 0.3528, 0.6396, 0.7999], ["N", 0.6415, 0.597, 0.4179], ["O", 0.2966, 0.7435, 0.6917], ["Zr", 0.274, 0.5604, 0.6704], ["O", 0.2386, 0.5081, 0.2921], ["N", 0.0306, 0.489, 0.5183], ["O", 0.7991, 0.0537, 0.4793], ["Ga", 0.3856, 0.2538, 0.3016], ["O", 0.2326, 0.2712, 0.2796], ["O", 0.3506, 0.0506, 0.7474], ["Zr", 0.4186, 0.5795, 0.5605], ["O", 0.4269, 0.1462, 0.5686], ["O", 0.3398, 0.8406, 0.2574], ["Zr", 0.6037, 0.8926, 0.5139], ["O", 0.018, 0.0531, 0.3728], ["O", 0.6032, 0.8866, 0.6923], ["Zr", 0.4509, 0.1247, 0.4849], ["O", 0.0398, 0.0451, 0.5184], ["O", 0.9939, 0.8021, 0.5642], ["O", 0.1297, 0.775, 0.4793], ["Zr", 0.29, 0.7102, 0.3126], ["N", 0.4155, 0.54, 0.8438], ["Ga", 0.9549, 0.6906, 0.2861], ["O", 0.9312, 0.6925, 0.7985], ["O", 0.6037, 0.6986, 0.5212], ["Ga", 0.6542, 0.8411, 0.6307], ["Zr", 0.5032, 0.2506, 0.7361], ["O", 0.3259, 0.4344, 0.5044], ["Ga", 0.4191, 0.2692, 0.6153], ["O", 0.8374, 0.5388, 0.7219], ["Ga", 0.9361, 0.8483, 0.6198], ["O", 0.9045, 0.5556, 0.4135], ["O", 0.0625, 0.3233, 0.3622], ["O", 0.3927, 0.3665, 0.3558], ["Ga", 0.8391, 0.6777, 0.396], ["O", 0.2417, 0.792, 0.5834], ["O", 0.1592, 0.34, 0.6745], ["O", 0.6205, 0.3416, 0.371], ["O", 0.4769, 0.8158, 0.7803], ["O", 0.7792, 0.5498, 0.5126], ["Ga", 0.2429, 0.3858, 0.3427], ["O", 0.0972, 0.2665, 0.4627], ["Zr", 0.1942, 0.4762, 0.4634], ["Ga", 0.3976, 0.9739, 0.5894], ["O", 0.5487, 0.0334, 0.6339], ["Zr", 0.8491, 0.4296, 0.4762], ["O", 0.8395, 0.5378, 0.2432], ["O", 0.2785, 0.0778, 0.3314], ["O", 0.1451, 0.1567, 0.7511], ["O", 0.5256, 0.0683, 0.3103], ["O", 0.3295, 0.2283, 0.6827], ["O", 0.4818, 0.9756, 0.5225], ["Zr", 0.6685, 0.1787, 0.3608], ["O", 0.1391, 0.5784, 0.4072], ["Ga", 0.1156, 0.2071, 0.6244], ["N", 0.7581, 0.7509, 0.6526], ["Ga", 0.7985, 0.1859, 0.7395], ["N", 0.809, 0.0445, 0.7722], ["Zr", 0.5706, 0.5268, 0.7961], ["O", 0.6923, 0.7267, 0.7674], ["N", 0.9093, 0.3684, 0.7719], ["Zr", 0.8304, 0.4887, 0.8073], ["Zr", 0.5139, 0.6801, 0.3961], ["O", 0.2169, 0.5084, 0.5938], ["H", 0.4221, 0.9286, 0.2605], ["H", 0.2066, 0.4617, 0.2592], ["H", 0.1494, 0.1906, 0.2708], ["H", 0.7924, 0.5579, 0.2164], ["H", 0.9752, 0.5267, 0.8933], ["H", 0.4446, 0.5809, 0.8802], ["H", 0.2179, 0.2133, 0.9191], ["H", 0.0544, 0.7811, 0.9138]]}, "structure_after_r2scan": {"lattice_angstrom": [[11.424, 0.0, 0.0], [-5.712, 9.894, 0.0], [0.0, 0.0, 25.561]], "sites_fractional": [["W", 0.194, 0.6155, 0.0735], ["Se", 0.86, 0.2821, 0.0082], ["Se", 0.8595, 0.2824, 0.1392], ["W", 0.3597, 0.9487, 0.0733], ["Se", 0.0276, 0.6151, 0.0086], ["Se", 0.0274, 0.6159, 0.1388], ["W", 0.1936, 0.1159, 0.0736], ["Se", 0.8595, 0.7837, 0.0084], ["Se", 0.8595, 0.7817, 0.1388], ["W", 0.36, 0.4484, 0.0736], ["Se", 0.0263, 0.1158, 0.0084], ["Se", 0.0268, 0.1155, 0.1391], ["W", 0.5267, 0.7821, 0.073], ["Se", 0.193, 0.4481, 0.0082], ["Se", 0.1936, 0.4488, 0.1391], ["W", 0.5254, 0.2811, 0.0733], ["Se", 0.193, 0.949, 0.008], ["Se", 0.1933, 0.9488, 0.1389], ["W", 0.6929, 0.6159, 0.0729], ["Se", 0.3602, 0.2824, 0.0083], ["Se", 0.3601, 0.2819, 0.1392], ["W", 0.8593, 0.949, 0.0739], ["Se", 0.5257, 0.6148, 0.0076], ["Se", 0.5269, 0.6158, 0.1386], ["W", 0.6931, 0.1158, 0.0736], ["Se", 0.3596, 0.782, 0.0077], ["Se", 0.3609, 0.7822, 0.1382], ["W", 0.8605, 0.4487, 0.0734], ["Se", 0.5265, 0.1153, 0.0079], ["Se", 0.5257, 0.115, 0.139], ["W", 0.0263, 0.7822, 0.0733], ["Se", 0.6934, 0.4484, 0.0078], ["Se", 0.6917, 0.4477, 0.1373], ["W", 0.026, 0.2821, 0.0738], ["Se", 0.6937, 0.9496, 0.0081], ["Se", 0.6922, 0.9486, 0.1389], ["O", 0.0327, 0.812, 0.6765], ["O", 0.5653, 0.2857, 0.6618], ["Ga", 0.656, 0.8838, 0.7612], ["Ga", 0.1633, 0.7727, 0.6507], ["O", 0.5634, 0.491, 0.7177], ["Ga", 0.5233, 0.4188, 0.4096], ["O", 0.7566, 0.9691, 0.5766], ["N", 0.8465, 0.2832, 0.6702], ["O", 0.2952, 0.9688, 0.6578], ["O", 0.3823, 0.3437, 0.7859], ["Zr", 0.2274, 0.232, 0.5013], ["Ga", 0.2676, 0.3399, 0.7288], ["Ga", 0.9164, 0.4544, 0.704], ["O", 0.9939, 0.241, 0.5797], ["Ga", 0.6985, 0.4508, 0.3032], ["Zr", 0.8627, 0.7448, 0.7293], ["O", 0.1816, 0.6042, 0.8198], ["O", 0.049, 0.0427, 0.6457], ["O", 0.9616, 0.7109, 0.9099], ["O", 0.6058, 0.1454, 0.7394], ["O", 0.3151, 0.6661, 0.5059], ["O", 0.7691, 0.0973, 0.3642], ["O", 0.2836, 0.8431, 0.3701], ["O", 0.416, 0.2979, 0.4619], ["O", 0.0292, 0.8213, 0.3789], ["Ga", 0.1728, 0.6949, 0.5269], ["O", 0.5392, 0.3586, 0.2672], ["Ga", 0.6039, 0.5731, 0.6523], ["O", 0.4663, 0.7485, 0.3293], ["N", 0.541, 0.4618, 0.5908], ["Zr", 0.172, 0.0298, 0.7081], ["O", 0.8821, 0.8089, 0.4601], ["Zr", 0.9807, 0.0775, 0.8038], ["Ga", 0.9017, 0.0877, 0.5371], ["Ga", 0.88, 0.7628, 0.8612], ["O", 0.3151, 0.5241, 0.7432], ["O", 0.9947, 0.932, 0.7536], ["Zr", 0.977, 0.4621, 0.3586], ["Ga", 0.3818, 0.0236, 0.3567], ["O", 0.3248, 0.5352, 0.4023], ["O", 0.0942, 0.2982, 0.8309], ["O", 0.7838, 0.3692, 0.5831], ["O", 0.0648, 0.635, 0.3114], ["Zr", 0.9251, 0.1534, 0.4093], ["O", 0.5562, 0.8435, 0.441], ["O", 0.915, 0.9338, 0.857], ["O", 0.0292, 0.8866, 0.2759], ["O", 0.2392, 0.0559, 0.4844], ["O", 0.7968, 0.6334, 0.3283], ["O", 0.2544, 0.2592, 0.5811], ["O", 0.8598, 0.3218, 0.4208], ["O", 0.805, 0.3628, 0.3164], ["Zr", 0.9947, 0.4161, 0.5949], ["Ga", 0.6822, 0.2297, 0.6371], ["O", 0.6287, 0.3839, 0.796], ["Ga", 0.2793, 0.354, 0.8444], ["O", 0.9273, 0.4587, 0.8708], ["Ga", 0.1229, 0.7483, 0.4104], ["Ga", 0.0497, 0.8992, 0.5009], ["O", 0.4474, 0.5967, 0.6447], ["O", 0.6429, 0.3034, 0.4966], ["Ga", 0.0822, 0.9771, 0.338], ["Ga", 0.7177, 0.6763, 0.4872], ["O", 0.2556, 0.2149, 0.8845], ["Ga", 0.0464, 0.4312, 0.8222], ["O", 0.5024, 0.7984, 0.5856], ["Zr", 0.4536, 0.9615, 0.7085], ["O", 0.0593, 0.5653, 0.6568], ["O", 0.7154, 0.5962, 0.8518], ["Ga", 0.6593, 0.4199, 0.5555], ["O", 0.4967, 0.0976, 0.4147], ["Ga", 0.3497, 0.6497, 0.8009], ["N", 0.6399, 0.6121, 0.4182], ["O", 0.2938, 0.7567, 0.6932], ["Zr", 0.2719, 0.5738, 0.6713], ["O", 0.2333, 0.522, 0.293], ["N", 0.0282, 0.503, 0.5195], ["O", 0.7965, 0.0657, 0.4798], ["Ga", 0.3848, 0.269, 0.3031], ["O", 0.2339, 0.2881, 0.2809], ["O", 0.3496, 0.0642, 0.7476], ["Zr", 0.4167, 0.591, 0.5615], ["O", 0.4236, 0.1582, 0.5695], ["O", 0.3389, 0.8599, 0.2545], ["Zr", 0.5999, 0.9037, 0.5148], ["O", 0.0149, 0.0672, 0.3747], ["O", 0.6033, 0.9009, 0.6933], ["Zr", 0.4485, 0.1378, 0.4857], ["O", 0.0374, 0.0579, 0.519], ["O", 0.9949, 0.8155, 0.565], ["O", 0.131, 0.7904, 0.4796], ["Zr", 0.2898, 0.7284, 0.3093], ["N", 0.4109, 0.548, 0.8452], ["Ga", 0.9546, 0.7074, 0.2866], ["O", 0.9303, 0.7042, 0.7996], ["O", 0.6002, 0.7103, 0.522], ["Ga", 0.6528, 0.8539, 0.6318], ["Zr", 0.502, 0.2639, 0.7368], ["O", 0.324, 0.4472, 0.5051], ["Ga", 0.4164, 0.2816, 0.6161], ["O", 0.8341, 0.5524, 0.7231], ["Ga", 0.9341, 0.8604, 0.6202], ["O", 0.902, 0.569, 0.4146], ["O", 0.0618, 0.3392, 0.3639], ["O", 0.3901, 0.3813, 0.3574], ["Ga", 0.8389, 0.6922, 0.3973], ["O", 0.24, 0.8032, 0.5844], ["O", 0.1579, 0.353, 0.6749], ["O", 0.6189, 0.3572, 0.372], ["O", 0.4748, 0.8251, 0.7808], ["O", 0.7759, 0.563, 0.513], ["Ga", 0.2408, 0.401, 0.3435], ["O", 0.0941, 0.2806, 0.4643], ["Zr", 0.193, 0.4903, 0.4644], ["Ga", 0.395, 0.9861, 0.5902], ["O", 0.5462, 0.0455, 0.6347], ["Zr", 0.8458, 0.4429, 0.4769], ["O", 0.839, 0.5567, 0.2436], ["O", 0.2772, 0.0939, 0.3339], ["O", 0.1413, 0.1688, 0.7513], ["O", 0.5235, 0.0851, 0.3111], ["O", 0.3267, 0.2401, 0.6833], ["O", 0.4786, 0.9874, 0.5234], ["Zr", 0.667, 0.195, 0.3614], ["O", 0.1363, 0.5916, 0.4088], ["Ga", 0.112, 0.2189, 0.6251], ["N", 0.7568, 0.7632, 0.6533], ["Ga", 0.7974, 0.1983, 0.7405], ["N", 0.8087, 0.0564, 0.7734], ["Zr", 0.5683, 0.5391, 0.7969], ["O", 0.6906, 0.7385, 0.7681], ["N", 0.9055, 0.381, 0.7726], ["Zr", 0.8274, 0.5009, 0.8094], ["Zr", 0.512, 0.6951, 0.3954], ["O", 0.2143, 0.5199, 0.5951], ["H", 0.4201, 0.9489, 0.2579], ["H", 0.2228, 0.4822, 0.2587], ["H", 0.1522, 0.2141, 0.2667], ["H", 0.7934, 0.5747, 0.2156], ["H", 0.9672, 0.5346, 0.8952], ["H", 0.4397, 0.5891, 0.8816], ["H", 0.1991, 0.2013, 0.9145], ["H", 0.0539, 0.7807, 0.9158]]}, "definitions": "The barrier for holes is the channel's valence edge less the insulator's, and that for electrons is the insulator's conduction edge less the channel's. By our own rule, the glass's valence edge passes over one filled level for every 20 anions, which in oxides usually puts it 0.2 to 0.7 eV under the highest, and with nitrogen can put it further. Its conduction edge passes over up to as many empty levels that are spread over fewer than ten atoms.", "run_times": ["r²SCAN and HSE06 on the channel in our DFT code, 2 runs (3 to 12 atoms): 24 to 45 s each on 16 vCPUs (AMD EPYC, Intel Xeon).", "melt, quench and vibrations of the glass with PET-MAD, 6 runs (118 atoms): 2,119 to 3,354 s each on 4 vCPUs (AMD EPYC).", "r²SCAN relaxation of the glass in our DFT code, 6 runs (118 atoms): 194 to 654 s each on 16 vCPUs (AMD EPYC).", "levels of the glass in our DFT code, once with HSE06 and twice with dielectric-dependent PBE0, 6 runs (118 atoms): 356 to 758 s each on 16 vCPUs (AMD EPYC, Intel Xeon).", "melt and quench of the film with PET-MAD, 16 runs (143 atoms): 2,160 to 3,757 s each on 4 vCPUs (AMD EPYC).", "relaxation of the sheet on the film with PET-MAD and D3, 16 runs (179 atoms): 588 to 1,234 s each on 4 vCPUs (AMD EPYC).", "r²SCAN+rVV10 relaxation of the stack in our DFT code, 16 runs (179 atoms): 93 to 148 s each on 16 vCPUs (AMD EPYC, Intel Xeon)."]}